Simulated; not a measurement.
{"formula": "HgGa4As4Se", "space_group": "R3m", "property": "point defect", "of": {"defect": "As vacancy", "site": ["As", "3a", 0, 0, 0.0503]}, "method": {"name": "HSE06 supercell at one k-point, with the atoms held where r²SCAN+rVV10 left them after a search in PBEsol, and corrected for its size", "program": "VASP 6.6.1, with our DFT code for the band gap and the permittivities, and pydefect 0.10.1 for the correction", "known_error": "Seven anion vacancies' levels were 0.5 eV from measured ones on average."}, "notes": ["Charges from +3 to −3 were calculated, in a supercell of 70 atoms whose images lie 10.7 Å apart. There, at one mean-value k-point, away from Γ, VASP relaxed 21 defect structures with PBEsol, and then, with r²SCAN+rVV10, the best at each charge that the defect held. A relaxation stops, often at its first step in the second functional, once it is predicted to gain under 4 meV more in the first or 8 meV in the second, and that gain is counted. One that runs out of steps may have up to 50 meV left. The size correction (after Kumagai and Oba) uses a static permittivity of 14.7 to 15.8 by axis. Of three sites it is on the one that is lowest at a charge of +3, by 1.08 and 1.26 eV in PBEsol. Its other charges were started only there, and on another site its levels may differ. Of the four sites that As has, only three were calculated.", "The remaining notes are on the crystal's structure and ground state.", "Without spin–orbit coupling, a narrow gap in r²SCAN+rVV10 of a compound of Sb, Te, Hg or Tl can be too wide as well as too narrow.", "With spin–orbit coupling a gap in r²SCAN+rVV10 is usually too narrow, so it needn't be nearer the real one than the gap without."], "caution": "Some of these results are doubtful; see the notes after them.", "values": {"host_band_gap_eV": 0.98, "further_charges_may_be_stable": true}, "structure": {"cell": {"a": 4.026, "c": 50.365}, "sites": [["Hg", "3a", 0, 0, 0], ["Ga", "3a", 0, 0, 0.1949], ["Ga", "3a", 0, 0, 0.3992], ["Ga", "3a", 0, 0, 0.5925], ["Ga", "3a", 0, 0, 0.7971], ["As", "3a", 0, 0, 0.0503], ["As", "3a", 0, 0, 0.2436], ["As", "3a", 0, 0, 0.4479], ["As", "3a", 0, 0, 0.8457], ["Se", "3a", 0, 0, 0.6402]], "relaxed_in": "r²SCAN+rVV10", "starting_structure": "a calculated one, made by putting other elements into a structure from the Materials Project or the Crystallography Open Database and relaxing it with the learned potential PET-OMat"}, "ground_state": {"method": "r²SCAN+rVV10", "program": "our DFT code", "energy_above_hull_meV_per_atom": 17, "magnetic_order": "none"}, "notes_on_the_results": {"notes": ["VASP then ran HSE06 on four of the defect's structures and on the perfect cell, with the atoms held. Those are the states that were stable in r²SCAN or might become so, and the hybrid hasn't tested any other charge. The valence-band top is the perfect cell's highest level, moved by r²SCAN's step from its k-point to the true top, and the gap of 1.0 eV is HSE06's by our DFT code. These values leave out spin–orbit coupling, which narrows the ground state's gap by 0.11 eV.", "As the Fermi level rises through the gap, the defect's charge goes from +1 to 0, then −1. (+1/0) lies 0.51 eV above the valence-band top and 0.48 eV below the conduction-band bottom. (0/−1) lies 0.74 eV above the valence-band top and 0.24 eV below the conduction-band bottom.", "Counting from the valence-band top, the study from r²SCAN+rVV10's energies, in the same gap, has (+1/0) at 0.31 eV; (0/−1) at 0.57 eV.", "At a charge of +1, one Hg atom nearby moves 2.5 Å, into the empty site, and then has 3 Ga at 2.82 to 2.88 Å. At a charge of 0, with one unpaired electron and 58% of the atoms' spin on two Ga and one Hg, one Hg atom nearby moves 2.6 Å, into the empty site, and then has 3 Ga at 2.63 to 2.76 Å. At a charge of −1, one Hg atom nearby moves 2.6 Å, into the empty site, and then has 3 Ga at 2.49 to 2.68 Å.", "Not every starting structure settled in the search for a distortion that traps an electron at a charge of +1, so a lower state at a charge of 0 may have been missed.", "At a charge of +1, 0 and −1 it has in effect become Hg on As's site beside a vacancy of Hg. No barrier to that change was calculated, so a plain vacancy may persist, with other levels. Only the nearest neighbours are listed, so longer bonds may be left out.", "The study in r²SCAN has these doubts, which the hybrid hasn't tested. With the Fermi level at the valence-band top, Se on As's site and a distant vacancy of Se together cost 1.3 eV less, so there this vacancy may turn into such a pair.", "The charge 0 is stable by only 0.11 eV, which is within this method's error, so it may not be stable at all."]}, "run_times": {"this_property": ["Our DFT code, r²SCAN single point, 2 runs (10 atoms): 11 s (49 k-points) and 15 s (196 k-points) on 4 vCPUs (AMD EPYC).", "Our DFT code, r²SCAN single point with band energies (10 atoms, 121 k-points, bands at 88 k-points): 20 s on 16 vCPUs (AMD EPYC).", "Our DFT code, r²SCAN single point with band energies (10 atoms, 121 k-points, bands at 3 k-points): 15 s on 4 vCPUs (AMD EPYC).", "Our DFT code, HSE06 single point (10 atoms, 100 k-points): 1.9 min on 16 vCPUs (AMD EPYC).", "Our DFT code, r²SCAN single point with band energies (10 atoms, 100 k-points, bands at 4 k-points): 12 s on 4 vCPUs (AMD EPYC).", "Our DFT code, r²SCAN DFPT Γ-point phonons, permittivity and Born charges with their ground state (10 atoms, 196 k-points, further k-points of its own for the field's response): 3.1 min on 16 vCPUs (AMD EPYC).", "pydefect, finite-size charge corrections, 32 runs: 2 to 4 s each on 4 vCPUs, summing to 81 s.", "Its runs, timed or not, include those on the perfect crystal, and the semilocal search for the defect's structures."]}}